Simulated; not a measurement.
{"material": "amorphous SiO₂/largely crystalline HfO₂ with an oxide layer of 75% Rb and 25% Mg", "family": "dipole layers between amorphous silica and largely crystalline hafnia", "design": {"dopant": "Rb", "codopant": "Mg", "share": 25}, "added_cations_1e14_per_cm2": {"Mg": 1.81, "Rb": 5.44}, "method": "Learned potentials made this structure. NEP89 quenched the two films, and PET-MAD relaxed them, and then, with every mass set to 25 u, melted the middle of the stack at 5000 K, held it at 3200 K for 4.5 ps, cooled it to 1400 K in 9 ps and then to 100 K, and relaxed it. r²SCAN at 500 eV (PAW, Γ point, dipole correction) then relaxed it for up to 12 steps, towards 0.12 eV/Å. Atoms tagged 0 stayed where the potentials put them, and those tagged 2 moved as one body. The undoped stacks' and crystalline oxides' values were calculated beforehand in the DFT code, with the same PAW files. A threshold shift is the vacuum step of a blank, which is the same stack with a layer of HfO₂, less this stack's.", "check_against_measurements": "This method missed its check: for six elements, differences between mean shifts were 0.32 V off, where 0.25 was allowed and predicting no change gives 0.44. That supports a large change's direction, and not its size. The other quantities are unchecked. No measured shift was compared for Rb.", "limits": "There is no silicon channel, gate metal or fixed charge, and the layer was put at the interface by hand. The potentials have no explicit long-range electrostatics. PET-MAD's energies favour large dipoles more than r²SCAN's do, so it probably exaggerates differences between layers. The slab's free faces can set its gap. The melt's height is fixed by an assumed volume for each oxide, which the added thickness mostly repeats.", "note": "This is one small glass. Its step scatters from glass to glass by 0.6 to 1.2 V, depending on the layer, so only the mean of many is a prediction. A state's shares are as the DFT code divides it among the atoms, and another division would give other shares.", "zero_of_the_shifts": "The blank only adds HfO₂ to HfO₂, which should shift nothing, yet its vacuum step lies 0.26 ± 0.05 V from that of the stack with no layer, for an unknown cause. So the zero of these shifts is unsure by about that much, and those from the blank were mostly more negative than the measured ones.", "threshold_shift_of_all_cells_V": {"mean": -1.719, "standard_error": 0.12, "cells": 122, "mean_from_the_stack_with_no_layer": -1.463}, "r2SCAN": {"vacuum_step_hafnia_less_silica_eV": -1.01, "slab_gap_eV": 3.992, "highest_filled_state_shares": {"O": 0.94, "Si": 0.04, "Hf": 0.0, "Rb": 0.02, "Mg": 0.0}, "lowest_empty_state_shares": {"O": 0.39, "Si": 0.0, "Hf": 0.61, "Rb": 0.0, "Mg": 0.0}, "threshold_shift_V": -0.885, "largest_force_left_eV_per_angstrom": 0.091, "dopants": {"Mg": {"effective_coordination_number": 4.59, "oxygen_bond_angstrom": 2.03, "share_of_its_oxygens_on_Si": 0.33, "share_of_its_oxygens_on_Hf": 0.89}, "Rb": {"effective_coordination_number": 6.34, "oxygen_bond_angstrom": 2.982, "share_of_its_oxygens_on_Si": 0.86, "share_of_its_oxygens_on_Hf": 0.21}}, "Si_O_Si_bridges": 44, "oxygens_on_one_Si": 9, "O_O_bonds": 0}, "structure_from_the_learned_potentials": {"cell_angstrom": [10.5, 10.5, 29.0], "elements": "O O O O Si Si O Si Si Si Si O O Si O O O O Si O O O Si O O O Si Si O Si Si Si Si O O O O Si O O O Si O Si O O O O Si O O O O O O Si Si O Si O O O O O Si O O O O Si O O Hf O O O O O O O O O O O O O O Hf O Hf O Hf O O Hf O O O O O Hf Hf O Hf O O O O O Hf O Hf Hf Hf O Hf O Hf O Hf O O O O O O Hf Hf Hf O Hf O O O Hf Hf Hf O O O O Hf Hf O O Rb O Rb Mg Rb O O Rb Rb Mg O Rb", "tags": "1110011010111111010010010010010001010111011110111000001101001110101001011121111211222112221122121211212122222221122212121212111222121121211211121111111111111", "positions_angstrom": [[1.438, 4.757, 11.199], [9.896, 7.733, 14.519], [1.168, 4.35, 13.771], [1.158, 9.436, 7.275], [10.282, 9.322, 8.081], [6.824, 5.778, 12.429], [2.97, 0.709, 12.763], [3.871, 9.848, 6.589], [0.678, 3.836, 12.299], [7.702, 5.45, 6.54], [3.637, 0.265, 9.483], [4.149, 7.044, 10.716], [0.842, 7.034, 9.953], [8.932, 7.885, 13.206], [4.35, 8.39, 12.896], [6.981, 4.17, 12.473], [6.388, 6.367, 6.341], [2.189, 8.527, 11.372], [8.786, 3.986, 8.934], [4.925, 8.612, 6.419], [10.221, 4.638, 9.263], [4.45, 1.598, 8.91], [5.206, 7.167, 7.102], [4.727, 7.485, 15.359], [5.641, 7.363, 8.667], [8.546, 9.056, 5.501], [4.365, 7.049, 13.844], [4.771, 2.083, 7.397], [7.656, 3.997, 5.806], [1.054, 5.464, 9.758], [1.164, 9.407, 5.663], [3.706, 4.853, 7.997], [9.131, 0.048, 5.904], [4.816, 4.943, 9.232], [3.899, 6.18, 7.062], [8.062, 3.371, 10.228], [9.299, 10.493, 7.534], [8.174, 3.197, 11.859], [5.67, 8.239, 17.709], [5.466, 6.015, 13.292], [9.624, 7.906, 7.62], [0.585, 8.528, 10.942], [2.877, 6.405, 13.816], [4.294, 8.093, 16.808], [4.43, 9.769, 10.554], [0.422, 7.996, 5.255], [2.306, 0.821, 10.185], [6.597, 6.204, 10.874], [5.337, 6.356, 9.88], [3.931, 3.467, 7.165], [6.352, 2.299, 7.265], [4.395, 0.877, 6.354], [0.125, 0.099, 5.197], [2.744, 9.601, 5.404], [7.935, 9.104, 13.262], [1.734, 0.806, 11.773], [9.46, 7.758, 5.985], [9.944, 7.877, 11.906], [7.792, 2.586, 6.611], [8.871, 6.288, 5.765], [7.965, 1.774, 12.46], [0.547, 10.188, 11.888], [8.101, 6.446, 13.094], [8.246, 1.367, 5.622], [3.77, 8.488, 11.355], [8.867, 2.793, 7.823], [9.565, 3.964, 12.304], [2.251, 5.004, 8.696], [7.91, 5.144, 8.146], [2.216, 5.179, 14.735], [3.472, 9.816, 8.177], [10.441, 9.38, 9.659], [1.889, 2.612, 18.697], [3.159, 9.456, 19.83], [1.51, 9.495, 23.8], [0.638, 1.072, 17.998], [0.455, 6.95, 18.45], [5.81, 0.587, 18.091], [5.869, 6.222, 19.75], [6.753, 5.996, 23.802], [3.122, 1.031, 18.154], [8.362, 4.009, 18.158], [1.825, 7.744, 21.983], [9.568, 9.499, 23.75], [9.564, 6.004, 23.757], [0.458, 2.411, 20.139], [0.567, 9.008, 16.73], [5.605, 0.747, 23.371], [4.355, 4.254, 21.79], [8.197, 6.0, 22.281], [5.702, 9.442, 20.056], [4.497, 7.708, 19.674], [4.355, 0.747, 21.785], [7.081, 4.249, 21.987], [7.471, 5.885, 18.225], [7.08, 0.748, 21.986], [5.882, 4.658, 17.857], [4.311, 6.007, 23.748], [8.715, 5.924, 20.005], [8.427, 2.419, 20.145], [5.609, 4.248, 23.374], [4.491, 0.759, 19.621], [7.079, 7.748, 21.989], [4.65, 4.441, 19.603], [1.828, 0.747, 21.983], [9.607, 0.748, 21.796], [9.567, 2.498, 23.752], [6.754, 9.498, 23.803], [1.826, 4.25, 21.977], [2.943, 9.496, 22.267], [4.312, 9.499, 23.74], [9.767, 0.786, 19.615], [1.825, 9.876, 18.036], [0.362, 0.746, 23.378], [9.606, 4.25, 21.798], [5.605, 7.748, 23.375], [3.336, 4.064, 18.078], [0.363, 4.247, 23.378], [8.581, 6.165, 16.584], [0.36, 7.745, 23.381], [0.44, 9.536, 19.592], [1.509, 5.993, 23.801], [8.452, 9.61, 20.187], [1.51, 2.5, 23.794], [6.261, 2.602, 16.27], [3.205, 2.521, 20.219], [6.964, 2.388, 18.057], [2.946, 5.998, 22.269], [8.195, 9.498, 22.279], [4.312, 2.499, 23.739], [9.689, 4.022, 19.699], [6.754, 2.498, 23.798], [5.632, 2.615, 19.59], [3.227, 5.996, 20.133], [8.197, 2.498, 22.277], [9.754, 7.884, 19.687], [2.944, 2.5, 22.265], [8.328, 0.735, 18.103], [8.269, 7.933, 18.323], [9.608, 7.745, 21.797], [0.719, 4.269, 18.435], [10.304, 7.178, 16.394], [7.065, 9.596, 18.618], [4.354, 7.746, 21.787], [3.42, 4.246, 15.174], [8.531, 3.996, 15.059], [1.374, 5.899, 15.962], [7.845, 10.199, 10.701], [4.686, 3.807, 16.513], [5.61, 0.323, 14.189], [1.032, 2.297, 12.01], [3.378, 9.385, 16.646], [9.482, 0.493, 14.357], [1.883, 9.175, 14.253], [2.054, 5.747, 18.149], [3.496, 7.12, 17.852], [4.073, 3.342, 12.064]]}, "structure_after_r2SCAN": {"cell_angstrom": [10.5, 10.5, 29.0], "elements": "O O O O Si Si O Si Si Si Si O O Si O O O O Si O O O Si O O O Si Si O Si Si Si Si O O O O Si O O O Si O Si O O O O Si O O O O O O Si Si O Si O O O O O Si O O O O Si O O Hf O O O O O O O O O O O O O O Hf O Hf O Hf O O Hf O O O O O Hf Hf O Hf O O O O O Hf O Hf Hf Hf O Hf O Hf O Hf O O O O O O Hf Hf Hf O Hf O O O Hf Hf Hf O O O O Hf Hf O O Rb O Rb Mg Rb O O Rb Rb Mg O Rb", "tags": "1110011010111111010010010010010001010111011110111000001101001110101001011121111211222112221122121211212122222221122212121212111222121121211211121111111111111", "positions_angstrom": [[1.438, 4.735, 11.18], [9.9, 7.71, 14.467], [1.163, 4.308, 13.738], [1.158, 9.436, 7.275], [10.282, 9.322, 8.081], [6.837, 5.734, 12.393], [2.982, 0.691, 12.74], [3.871, 9.848, 6.589], [0.678, 3.802, 12.263], [7.702, 5.45, 6.54], [3.644, 0.264, 9.475], [4.16, 7.023, 10.696], [0.841, 7.022, 9.938], [8.929, 7.852, 13.166], [4.359, 8.369, 12.854], [6.993, 4.127, 12.464], [6.388, 6.367, 6.341], [2.203, 8.516, 11.319], [8.786, 3.986, 8.934], [4.925, 8.612, 6.419], [10.221, 4.629, 9.259], [4.45, 1.598, 8.91], [5.206, 7.167, 7.102], [4.756, 7.413, 15.275], [5.641, 7.363, 8.667], [8.546, 9.056, 5.501], [4.366, 7.006, 13.767], [4.771, 2.083, 7.397], [7.656, 3.997, 5.806], [1.054, 5.454, 9.748], [1.164, 9.407, 5.663], [3.706, 4.853, 7.997], [9.131, 0.048, 5.904], [4.826, 4.93, 9.217], [3.899, 6.18, 7.062], [8.049, 3.36, 10.212], [9.299, 10.493, 7.534], [8.174, 3.156, 11.832], [5.708, 8.192, 17.596], [5.456, 5.967, 13.211], [9.624, 7.906, 7.62], [0.59, 8.517, 10.925], [2.871, 6.378, 13.726], [4.326, 8.025, 16.718], [4.445, 9.764, 10.536], [0.422, 7.996, 5.255], [2.304, 0.798, 10.17], [6.621, 6.164, 10.837], [5.351, 6.336, 9.864], [3.931, 3.467, 7.165], [6.352, 2.299, 7.265], [4.395, 0.877, 6.354], [0.125, 0.099, 5.197], [2.744, 9.601, 5.404], [7.925, 9.067, 13.216], [1.744, 0.783, 11.755], [9.46, 7.758, 5.985], [9.943, 7.857, 11.873], [7.792, 2.586, 6.611], [8.871, 6.288, 5.765], [7.972, 1.723, 12.412], [0.564, 10.161, 11.878], [8.108, 6.411, 13.055], [8.246, 1.367, 5.622], [3.78, 8.474, 11.317], [8.867, 2.793, 7.823], [9.568, 3.92, 12.264], [2.251, 5.004, 8.696], [7.91, 5.144, 8.146], [2.226, 5.157, 14.659], [3.472, 9.816, 8.177], [10.444, 9.373, 9.653], [1.916, 2.552, 18.592], [3.195, 9.386, 19.719], [1.55, 9.429, 23.686], [0.664, 1.016, 17.891], [0.51, 6.908, 18.362], [5.846, 0.526, 17.992], [5.907, 6.165, 19.65], [6.792, 5.931, 23.689], [3.154, 0.97, 18.048], [8.391, 3.941, 18.051], [1.864, 7.679, 21.87], [9.607, 9.434, 23.637], [9.604, 5.938, 23.644], [0.488, 2.349, 20.029], [0.576, 8.974, 16.642], [5.645, 0.681, 23.258], [4.394, 4.188, 21.676], [8.236, 5.934, 22.167], [5.747, 9.376, 19.952], [4.537, 7.647, 19.574], [4.394, 0.681, 21.672], [7.12, 4.183, 21.874], [7.509, 5.818, 18.114], [7.119, 0.682, 21.873], [5.909, 4.615, 17.738], [4.35, 5.941, 23.635], [8.756, 5.868, 19.888], [8.458, 2.352, 20.026], [5.648, 4.183, 23.261], [4.522, 0.702, 19.506], [7.118, 7.683, 21.876], [4.68, 4.385, 19.484], [1.868, 0.681, 21.869], [9.647, 0.683, 21.683], [9.606, 2.432, 23.638], [6.793, 9.433, 23.689], [1.865, 4.185, 21.864], [2.982, 9.43, 22.153], [4.351, 9.434, 23.626], [9.799, 0.726, 19.499], [1.851, 9.814, 17.946], [0.402, 0.681, 23.264], [9.646, 4.185, 21.684], [5.644, 7.682, 23.262], [3.369, 3.994, 17.963], [0.402, 4.182, 23.265], [8.602, 6.095, 16.474], [0.4, 7.68, 23.268], [0.474, 9.483, 19.495], [1.549, 5.928, 23.688], [8.486, 9.548, 20.073], [1.549, 2.435, 23.681], [6.304, 2.539, 16.158], [3.24, 2.462, 20.104], [7.0, 2.315, 17.946], [2.985, 5.933, 22.156], [8.234, 9.433, 22.166], [4.352, 2.434, 23.626], [9.719, 3.959, 19.59], [6.793, 2.432, 23.685], [5.663, 2.562, 19.467], [3.258, 5.93, 20.022], [8.237, 2.432, 22.164], [9.786, 7.831, 19.585], [2.984, 2.434, 22.151], [8.364, 0.665, 17.986], [8.332, 7.882, 18.189], [9.647, 7.68, 21.683], [0.748, 4.221, 18.341], [10.315, 7.139, 16.329], [7.1, 9.529, 18.51], [4.394, 7.681, 21.674], [3.447, 4.236, 15.077], [8.647, 3.918, 15.01], [1.39, 5.871, 15.882], [7.839, 10.154, 10.655], [4.72, 3.744, 16.401], [5.663, 0.28, 14.069], [1.036, 2.265, 11.985], [3.392, 9.303, 16.558], [9.517, 0.433, 14.324], [1.901, 9.133, 14.2], [2.093, 5.69, 18.056], [3.551, 7.034, 17.754], [4.09, 3.305, 12.138]]}, "run_times": ["melt and quench of 2 cells with the learned potential PET-MAD, 64 runs (157 atoms): 2,213 to 6,063 s each on 4 vCPUs (AMD EPYC, Intel Xeon).", "r²SCAN relaxation, 122 runs (157 atoms): 121 to 1,077 s each on 16 vCPUs (AMD EPYC, Intel Xeon).", "HSE06 single point, 4 runs (157 atoms): 434 to 821 s each on 16 vCPUs (AMD EPYC, Intel Xeon)."]}